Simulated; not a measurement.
{"formula": "Ra2SeS", "space_group": "R-3m", "property": "refractive index and optical absorption", "method": {"name": "r²SCAN+rVV10 by independent particles, moved to HSE06's gap, without excitons, local fields, phonons or spin–orbit coupling", "program": "dft", "known_error": "In our tests on 54 crystals with direct gaps over 1.2 eV, it missed the refractive index measured below the gap by 3% on average, while Abbe numbers were about a quarter too high, and absorption near the edge was often only half the measured."}, "notes": ["The onsets share the error of HSE06's gap. In our tests on 150 semiconductors to which it gave 1 to 4 eV, HSE06 missed the measured gap by 0.3 eV on average, and was up to about 1 eV too narrow in ionic ones.", "Coordinates of k are in the reciprocal axes of the conventional cell.", "The remaining notes are on the crystal's structure and ground state.", "Nearly all the compounds of Ra from which the hull is built are copies of like elements' compounds, so a missing competing phase is likelier than usual.", "The gap in r²SCAN+rVV10 is typically 20 to 30% too narrow, by our tests.", "With spin–orbit coupling a gap in r²SCAN+rVV10 is usually too narrow, so it needn't be nearer the real one than the gap without."], "caution": "Some of these results are doubtful; see the notes after them.", "structure": {"cell": {"a": 4.732, "c": 23.197}, "sites": [["Ra", "6c", 0, 0, 0.2473], ["Se", "3a", 0, 0, 0], ["S", "3b", 0, 0, 0.5]], "relaxed_in": "r²SCAN+rVV10", "starting_structure": "a guess, made by putting other elements into another crystal's structure, with its cell estimated from like compounds, by learned potentials and a fit to DFT's volumes"}, "values": {"refractive_index_at_long_wavelengths": 2.12, "electronic_permittivity": 4.51, "refractive_index_at_589_nm": 2.23, "birefringence_at_long_wavelengths": 0.002, "birefringence_at_589_nm": 0.002, "abbe_number": 14, "onset_of_direct_absorption_at_1_per_μm_eV": 3.19, "onset_above_band_gap_eV": 0.07, "onset_of_direct_absorption_at_10_per_μm_eV": 3.62, "direct_absorption_at_589_nm_per_μm": 0, "efficiency_of_an_ideal_solar_cell_0.5_μm_thick_by_direct_absorption_percent": 2.8}, "ground_state": {"method": "r²SCAN+rVV10", "program": "dft", "energy_above_hull_meV_per_atom": 4, "magnetic_order": "none"}, "notes_on_the_results": {"notes": ["Every transition is moved up by 0.57 eV, which makes the least direct gap 3.18 eV, as in HSE06. The band gap in HSE06 is 3.12 eV, and without phonons nothing is absorbed between the two.", "The transition across r²SCAN+rVV10's least direct gap, at the zone-boundary point k = (0, 0.5, 1), is allowed: its Kane energy 2|p|²/m is 2.01 eV, as a mean over polarisations. That is summed over the 2 transitions within about 0.03 eV of the lowest.", "The polarisations' onsets lie close together: their spread, from where one reaches 1 per μm to where all do, is 0.02 eV.", "Up to 10 eV, the mean ε₂, smoothed by 0.1 eV, has peaks of 6.2 at 6.6 eV and 7.3 at 7.7 eV.", "Sunlight (AM1.5G) offers 1.3 mA/cm² above the band gap of 3.12 eV, of which a film 500 nm thick on a mirror, with no reflection at its front, absorbs 1.1 by direct transitions. With only the radiative loss of a perfect absorber with that gap, a film's efficiency would be 2.8%.", "Spin–orbit coupling, which is left out, narrows the least direct gap by 0.24 eV, and may move the onsets by as much."]}, "run_times": {"this_property": ["HSE06 single point with band energies (4 atoms, 64 k-points, bands at 2 k-points): 15 s on 16 vCPUs (AMD EPYC).", "r²SCAN+rVV10 single point with independent-particle optics, 2 runs (4 atoms, 108 k-points): 15 s (1 k-point for the optics, 21 empty bands) and 2.6 min (36 empty bands, k·p interpolation between the k-points) on 4 vCPUs (AMD EPYC).", "Together these used 15 vCPU-minutes."]}}